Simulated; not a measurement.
{"material": "amorphous SiO₂/largely crystalline HfO₂ with an oxide layer of 75% W and 25% Sr", "family": "dipole layers between amorphous silica and largely crystalline hafnia", "design": {"dopant": "W", "codopant": "Sr", "share": 25}, "added_cations_1e14_per_cm2": {"Sr": 1.81, "W": 5.44}, "method": "Learned potentials made this structure. NEP89 quenched the two films, and PET-MAD relaxed them, and then, with every mass set to 25 u, melted the middle of the stack at 5000 K, held it at 3200 K for 4.5 ps, cooled it to 1400 K in 9 ps and then to 100 K, and relaxed it. r²SCAN at 500 eV (PAW, Γ point, dipole correction) then relaxed it for up to 12 steps, towards 0.12 eV/Å. Atoms tagged 0 stayed where the potentials put them, and those tagged 2 moved as one body. The undoped stacks' and crystalline oxides' values were calculated beforehand in the DFT code, with the same PAW files. A threshold shift is the vacuum step of a blank, which is the same stack with a layer of HfO₂, less this stack's.", "check_against_measurements": "This method missed its check: for six elements, differences between mean shifts were 0.32 V off, where 0.25 was allowed and predicting no change gives 0.44. That supports a large change's direction, and not its size. The other quantities are unchecked. Measured with Sr alone, in other stacks: the most negative of five caps of unknown dose (Kirsch et al., Applied Physics Letters, 2008), whose shifts were 0.25 to 0.6 V in size (Sivasubramani et al., VLSI Symposium 2007). No measured shift was compared for W.", "limits": "There is no silicon channel, gate metal or fixed charge, and the layer was put at the interface by hand. The potentials have no explicit long-range electrostatics. PET-MAD's energies favour large dipoles more than r²SCAN's do, so it probably exaggerates differences between layers. The slab's free faces can set its gap. The melt's height is fixed by an assumed volume for each oxide, which the added thickness mostly repeats.", "note": "This is one small glass. Its step scatters from glass to glass by 0.6 to 1.2 V, depending on the layer, so only the mean of many is a prediction. A state's shares are as the DFT code divides it among the atoms, and another division would give other shares.", "zero_of_the_shifts": "The blank only adds HfO₂ to HfO₂, which should shift nothing, yet its vacuum step lies 0.26 ± 0.05 V from that of the stack with no layer, for an unknown cause. So the zero of these shifts is unsure by about that much, and those from the blank were mostly more negative than the measured ones.", "threshold_shift_of_all_cells_V": {"mean": -0.501, "standard_error": 0.077, "cells": 128, "mean_from_the_stack_with_no_layer": -0.236}, "r2SCAN": {"vacuum_step_hafnia_less_silica_eV": -1.3, "slab_gap_eV": 3.157, "highest_filled_state_shares": {"O": 0.94, "Si": 0.04, "Hf": 0.0, "Sr": 0.01, "W": 0.0}, "lowest_empty_state_shares": {"O": 0.4, "Si": 0.0, "Hf": 0.02, "Sr": 0.0, "W": 0.58}, "threshold_shift_V": -0.644, "largest_force_left_eV_per_angstrom": 0.112, "dopants": {"Sr": {"effective_coordination_number": 4.73, "oxygen_bond_angstrom": 2.517, "share_of_its_oxygens_on_Si": 0.33, "share_of_its_oxygens_on_Hf": 0.08}, "W": {"effective_coordination_number": 4.16, "oxygen_bond_angstrom": 1.816, "share_of_its_oxygens_on_Si": 0.05, "share_of_its_oxygens_on_Hf": 0.36}}, "Si_O_Si_bridges": 47, "oxygens_on_one_Si": 2, "O_O_bonds": 0}, "structure_from_the_learned_potentials": {"cell_angstrom": [10.5, 10.5, 31.0], "elements": "O O O O O Si Si O Si Si Si Si O O O O O O Si O O O Si O Si Si O Si Si O O O O O O Si O O O O Si O O O O Si Si Si O O O Si Si Si O O O O O O O Si O O O Si O O Si Si O O Hf Hf O Hf Hf O Hf O O O O O Hf O O O O Hf O O Hf Hf Hf Hf Hf O Hf O O Hf Hf O O O O O O O O Hf O O Hf O Hf O O O O O Hf O O Hf O O O O O Hf O O O O Hf O Hf O O O Hf O O O O O O O O O O Sr O O W O W O O W O Sr W O O W O O W O", "tags": "1110001010101101001111000100110001011100111010110101001111011100011100002121211222111211111221211111222121112222222222212111111221222111211212221111111111111111111111111111", "positions_angstrom": [[7.365, 0.776, 10.162], [1.158, 7.959, 9.851], [8.276, 0.231, 12.972], [3.056, 2.138, 5.609], [9.836, 2.84, 7.902], [6.588, 8.017, 8.858], [9.548, 7.214, 12.509], [6.633, 6.939, 7.654], [2.717, 8.24, 9.594], [5.746, 5.693, 7.166], [5.941, 4.02, 12.798], [9.728, 3.36, 6.347], [9.374, 9.748, 10.74], [3.376, 1.742, 13.492], [7.892, 8.933, 8.704], [2.685, 0.557, 11.24], [4.562, 0.267, 6.776], [6.863, 2.815, 7.842], [6.577, 6.83, 11.865], [1.792, 2.89, 11.837], [6.176, 4.293, 14.373], [6.555, 7.377, 10.34], [1.737, 2.535, 6.442], [1.404, 1.349, 7.519], [3.181, 6.99, 7.022], [0.625, 6.467, 10.207], [0.522, 5.616, 8.851], [4.098, 9.515, 7.643], [9.558, 10.141, 12.316], [3.634, 9.566, 13.205], [2.936, 9.624, 8.794], [5.341, 8.984, 8.532], [10.031, 4.957, 6.472], [0.368, 0.644, 12.42], [1.696, 6.51, 6.621], [1.309, 1.42, 11.365], [3.493, 8.224, 10.983], [2.627, 7.18, 13.317], [3.284, 7.019, 8.656], [5.412, 4.876, 8.528], [3.774, 0.517, 12.438], [0.548, 1.668, 9.99], [6.467, 5.219, 11.853], [1.871, 3.975, 7.211], [4.359, 3.846, 12.43], [6.883, 3.196, 6.247], [1.632, 5.888, 12.947], [2.938, 3.266, 12.915], [3.531, 8.483, 6.52], [2.204, 4.538, 13.656], [0.426, 2.668, 5.487], [3.791, 8.054, 12.539], [5.512, 3.273, 8.642], [0.095, 1.511, 8.474], [9.721, 6.702, 10.963], [7.942, 7.178, 12.69], [1.634, 5.782, 11.312], [0.091, 6.255, 13.373], [6.562, 4.777, 6.117], [5.258, 0.612, 11.814], [6.747, 2.622, 12.368], [8.476, 10.227, 9.502], [9.449, 0.382, 8.376], [4.343, 6.039, 6.442], [8.344, 2.953, 5.639], [6.336, 1.614, 11.105], [5.566, 2.663, 10.121], [5.267, 7.453, 12.6], [0.892, 5.282, 7.312], [4.426, 1.811, 6.4], [4.299, 2.592, 7.823], [5.72, 2.302, 5.552], [7.404, 1.75, 25.083], [0.384, 2.764, 21.352], [2.151, 0.607, 25.503], [0.452, 8.023, 21.398], [3.903, 1.757, 25.083], [5.602, 9.362, 21.795], [9.26, 0.038, 20.108], [2.148, 5.86, 25.511], [0.4, 3.01, 23.504], [9.151, 8.3, 25.452], [7.456, 9.571, 20.028], [5.64, 9.827, 18.111], [3.898, 2.67, 21.388], [5.655, 0.606, 25.506], [3.962, 4.062, 19.939], [6.758, 1.688, 19.382], [2.102, 1.591, 21.576], [7.309, 2.758, 21.409], [0.424, 9.381, 19.912], [0.398, 5.536, 23.696], [3.898, 7.01, 25.08], [2.169, 0.162, 20.09], [9.151, 9.668, 23.974], [5.672, 5.464, 20.119], [7.426, 8.015, 21.366], [5.719, 4.179, 21.797], [9.12, 5.372, 20.137], [7.417, 6.582, 19.857], [9.148, 5.858, 25.513], [0.4, 1.753, 25.084], [5.652, 9.671, 23.978], [0.418, 1.441, 19.698], [5.65, 5.862, 25.51], [2.128, 9.387, 21.842], [3.974, 6.564, 19.838], [2.204, 4.088, 21.86], [7.403, 0.285, 23.685], [5.65, 3.049, 25.458], [9.151, 3.045, 25.466], [2.15, 9.674, 23.974], [2.147, 8.302, 25.446], [0.4, 8.262, 23.493], [7.401, 7.007, 25.083], [0.4, 0.288, 23.688], [9.15, 4.417, 23.991], [7.41, 3.008, 23.504], [5.647, 8.303, 25.452], [5.686, 6.871, 21.631], [3.901, 8.262, 23.494], [9.248, 6.866, 21.525], [2.322, 5.303, 20.175], [2.121, 6.814, 21.553], [0.447, 6.742, 19.534], [5.492, 0.035, 20.074], [4.145, 8.934, 15.94], [7.405, 8.257, 23.496], [3.9, 5.535, 23.697], [5.897, 4.568, 17.86], [3.904, 0.288, 23.69], [5.65, 4.423, 23.988], [2.152, 3.048, 25.458], [5.671, 1.56, 21.626], [9.096, 4.121, 21.833], [4.249, 5.553, 15.805], [0.399, 7.009, 25.08], [0.848, 7.839, 16.933], [3.901, 7.96, 21.384], [9.149, 0.602, 25.504], [9.224, 9.369, 21.858], [7.402, 5.534, 23.696], [2.148, 4.421, 23.987], [3.902, 3.01, 23.501], [3.881, 1.317, 19.811], [7.467, 4.036, 19.806], [9.008, 1.611, 21.347], [5.707, 2.026, 16.796], [0.341, 5.345, 15.985], [6.188, 7.172, 14.871], [0.457, 4.238, 20.032], [9.26, 0.303, 18.027], [2.177, 5.451, 18.033], [1.876, 9.202, 15.207], [0.205, 2.865, 17.146], [6.113, 7.089, 17.311], [6.62, 2.896, 17.972], [9.504, 5.33, 18.047], [5.949, 5.747, 15.819], [8.207, 2.883, 17.146], [7.978, 5.196, 15.951], [0.654, 6.272, 17.689], [1.844, 0.29, 17.899], [7.504, 1.427, 14.74], [0.285, 1.06, 17.402], [3.784, 9.316, 19.917], [10.1, 8.691, 12.934], [5.752, 8.82, 16.652], [0.226, 0.486, 15.742], [9.385, 3.227, 14.712], [9.433, 4.168, 16.163], [6.929, 9.72, 15.707]]}, "structure_after_r2SCAN": {"cell_angstrom": [10.5, 10.5, 31.0], "elements": "O O O O O Si Si O Si Si Si Si O O O O O O Si O O O Si O Si Si O Si Si O O O O O O Si O O O O Si O O O O Si Si Si O O O Si Si Si O O O O O O O Si O O O Si O O Si Si O O Hf Hf O Hf Hf O Hf O O O O O Hf O O O O Hf O O Hf Hf Hf Hf Hf O Hf O O Hf Hf O O O O O O O O Hf O O Hf O Hf O O O O O Hf O O Hf O O O O O Hf O O O O Hf O Hf O O O Hf O O O O O O O O O O Sr O O W O W O O W O Sr W O O W O O W O", "tags": "1110001010101101001111000100110001011100111010110101001111011100011100002121211222111211111221211111222121112222222222212111111221222111211212221111111111111111111111111111", "positions_angstrom": [[7.35, 0.736, 10.13], [1.179, 7.957, 9.87], [8.25, 0.09, 12.968], [3.056, 2.138, 5.609], [9.836, 2.84, 7.902], [6.588, 8.017, 8.858], [9.616, 7.219, 12.511], [6.633, 6.939, 7.654], [2.736, 8.242, 9.604], [5.746, 5.693, 7.166], [6.006, 3.931, 12.774], [9.728, 3.36, 6.347], [9.402, 9.751, 10.724], [3.427, 1.751, 13.474], [7.892, 8.933, 8.704], [2.635, 0.497, 11.284], [4.562, 0.267, 6.776], [6.863, 2.815, 7.842], [6.639, 6.842, 11.894], [1.857, 2.885, 11.803], [6.225, 3.94, 14.369], [6.592, 7.344, 10.341], [1.737, 2.535, 6.442], [1.404, 1.349, 7.519], [3.181, 6.99, 7.022], [0.653, 6.459, 10.206], [0.522, 5.616, 8.851], [4.098, 9.515, 7.643], [9.579, 10.127, 12.306], [3.67, 9.555, 13.239], [2.936, 9.624, 8.794], [5.341, 8.984, 8.532], [10.031, 4.957, 6.472], [0.302, 0.723, 12.417], [1.696, 6.51, 6.621], [1.299, 1.429, 11.37], [3.534, 8.226, 10.984], [2.714, 7.142, 13.295], [3.284, 7.019, 8.656], [5.412, 4.876, 8.528], [3.762, 0.496, 12.445], [0.56, 1.679, 9.983], [6.544, 5.227, 11.977], [1.871, 3.975, 7.211], [4.42, 3.845, 12.384], [6.883, 3.196, 6.247], [1.693, 5.876, 12.916], [3.002, 3.263, 12.881], [3.531, 8.483, 6.52], [2.27, 4.532, 13.624], [0.426, 2.668, 5.487], [3.856, 8.065, 12.539], [5.512, 3.273, 8.642], [0.095, 1.511, 8.474], [9.756, 6.676, 10.976], [8.009, 7.219, 12.701], [1.679, 5.767, 11.287], [0.168, 6.265, 13.382], [6.562, 4.777, 6.117], [5.233, 0.587, 11.778], [6.806, 2.571, 12.269], [8.487, 10.214, 9.496], [9.449, 0.382, 8.376], [4.343, 6.039, 6.442], [8.344, 2.953, 5.639], [6.319, 1.572, 11.055], [5.537, 2.634, 10.101], [5.353, 7.529, 12.611], [0.892, 5.282, 7.312], [4.426, 1.811, 6.4], [4.299, 2.592, 7.823], [5.72, 2.302, 5.552], [7.514, 1.094, 25.1], [0.489, 2.167, 21.362], [2.261, -0.05, 25.52], [0.549, 7.419, 21.409], [4.013, 1.101, 25.1], [5.71, 8.733, 21.804], [9.356, -0.564, 20.118], [2.258, 5.204, 25.528], [0.511, 2.354, 23.521], [9.261, 7.644, 25.469], [7.556, 8.973, 20.036], [5.746, 9.342, 18.086], [4.004, 2.047, 21.406], [5.766, -0.05, 25.523], [4.073, 3.446, 19.95], [6.845, 1.119, 19.4], [2.199, 0.967, 21.583], [7.412, 2.134, 21.429], [0.53, 8.806, 19.926], [0.509, 4.879, 23.713], [4.009, 6.354, 25.097], [2.281, -0.436, 20.088], [9.262, 9.012, 23.991], [5.777, 4.864, 20.162], [7.525, 7.407, 21.386], [5.822, 3.541, 21.818], [9.219, 4.782, 20.173], [7.517, 5.988, 19.889], [9.259, 5.202, 25.53], [0.51, 1.097, 25.1], [5.763, 9.015, 23.994], [0.516, 0.878, 19.699], [5.761, 5.206, 25.527], [2.243, 8.757, 21.845], [4.089, 5.958, 19.857], [2.319, 3.46, 21.862], [7.514, -0.371, 23.702], [5.761, 2.392, 25.474], [9.262, 2.389, 25.483], [2.26, 9.018, 23.991], [2.258, 7.645, 25.463], [0.51, 7.605, 23.51], [7.512, 6.351, 25.1], [0.51, -0.368, 23.705], [9.261, 3.761, 24.008], [7.521, 2.352, 23.521], [5.757, 7.646, 25.469], [5.785, 6.253, 21.665], [4.012, 7.606, 23.511], [9.346, 6.248, 21.577], [2.442, 4.688, 20.177], [2.212, 6.193, 21.541], [0.47, 6.19, 19.559], [5.604, -0.566, 20.092], [4.187, 8.457, 15.962], [7.516, 7.601, 23.513], [4.01, 4.878, 23.714], [6.019, 4.077, 17.949], [4.015, -0.368, 23.707], [5.761, 3.766, 24.005], [2.263, 2.391, 25.475], [5.779, 0.926, 21.649], [9.205, 3.494, 21.845], [4.331, 4.972, 15.977], [0.509, 6.353, 25.097], [0.91, 7.335, 16.999], [3.999, 7.352, 21.394], [9.26, -0.055, 25.521], [9.326, 8.749, 21.861], [7.513, 4.878, 23.713], [2.258, 3.764, 24.004], [4.013, 2.354, 23.518], [3.99, 0.717, 19.827], [7.577, 3.431, 19.828], [9.11, 0.995, 21.362], [5.704, 1.566, 16.853], [0.366, 4.878, 15.993], [6.093, 6.692, 14.845], [0.566, 3.664, 20.055], [9.34, -0.219, 18.056], [2.232, 4.931, 18.05], [1.928, 8.817, 15.336], [0.241, 2.404, 17.206], [6.258, 6.658, 17.297], [6.678, 2.375, 18.03], [9.569, 4.782, 18.082], [6.006, 5.295, 15.866], [8.226, 2.34, 17.126], [8.01, 4.699, 16.012], [0.706, 5.754, 17.721], [1.922, -0.216, 17.888], [7.358, 1.123, 14.754], [0.347, 0.59, 17.459], [3.899, 8.716, 19.919], [10.198, 8.693, 12.887], [5.82, 8.36, 16.609], [0.287, 0.064, 15.786], [9.424, 2.76, 14.741], [9.481, 3.678, 16.204], [6.929, 9.292, 15.618]]}, "run_times": ["melt and quench of 2 cells with the learned potential PET-MAD, 64 runs (172 atoms): 2,326 to 5,954 s each on 4 vCPUs (AMD EPYC, Intel Xeon).", "r²SCAN relaxation, 128 runs (172 atoms): 147 to 1,812 s each on 16 vCPUs (AMD EPYC, Intel Xeon).", "HSE06 single point, 4 runs (172 atoms): 486 to 867 s each on 16 vCPUs (AMD EPYC, Intel Xeon)."]}